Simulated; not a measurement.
{"formula": "Nb5Mn3", "space_group": "P4/mmm", "property": "magnetic ground state among collinear orders", "method": {"name": "r²SCAN", "program": "dft", "known_error": "On metals of V to Ni other than oxides and halides in our tests, it told rightly whether a magnet has a net moment or is an antiferromagnet in 82 of 96, made strong magnets' net moments 14% too large on average, and gave moments to 13 of 22 that have no magnetic order. Its competing phases and elements may have used any of our builds. Put on one zero, their energies agreed within 0.13 meV per atom in nine of ten, but about one magnetic run in fifty ended in another state."}, "structure": {"cell": {"a": 3.088, "c": 12.794}, "sites": [["Nb", "1a", 0, 0, 0], ["Nb", "2g", 0, 0, 0.2367], ["Nb", "2h", 0.5, 0.5, 0.3819], ["Mn", "1b", 0, 0, 0.5], ["Mn", "2h", 0.5, 0.5, 0.1194]], "relaxed_in": "r²SCAN", "starting_structure": "a calculated one from the Alexandria database"}, "values": {"magnetic_order": "none", "kind_of_order_is_decided_in_this_method": true, "net_moment_μB_per_formula_unit": 0.0}, "ground_state": {"method": "r²SCAN", "program": "dft", "energy_above_hull_meV_per_atom": 87}, "notes_on_the_results": {"notes": ["No lower state came from starting with parallel or opposed spins."]}}